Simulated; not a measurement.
{"formula": "Mg6SeS5", "space_group": "C2/m", "property": "point defect", "of": {"defect": "F on Se's site"}, "method": {"name": "HSE06 supercell at one k-point, with the atoms held where r²SCAN left them after a search in PBEsol, and corrected for its size", "program": "VASP 6.6.1, with our DFT code for the band gap and the permittivities, and pydefect 0.10.1 for the correction", "known_error": "Twenty donors' levels were 0.13 eV from measured ones on average, but the eight deeper than 0.1 eV were 0.3 off and the worst 1.2."}, "notes": ["Charges from +1 to −1 were calculated, in a supercell of 48 atoms whose images lie 9.8 Å apart. There, at one mean-value k-point, away from Γ, VASP relaxed nine defect structures with PBEsol, and then, with r²SCAN, the best at each charge that the defect held. A relaxation stops, often at its first step in the second functional, once it is predicted to gain under 4 meV more in the first or 8 meV in the second, and that gain is counted. One that runs out of steps may have up to 50 meV left. The size correction (after Kumagai and Oba) uses a static permittivity of 15.3.", "Only the nearest neighbours are listed, so longer bonds may be left out.", "The remaining notes are on the crystal's structure and ground state.", "The gap in r²SCAN is typically 20 to 30% too narrow, by our tests."], "caution": "Some of these results are doubtful; see the notes after them.", "structure": {"cell": {"a": 6.43, "b": 11.138, "c": 6.428, "beta": 109.47}, "sites": [["Mg", "4i", 0.2568, 0, 0.7463], ["Mg", "8j", 0.245, 0.3293, 0.7475], ["Se", "2a", 0, 0, 0], ["S", "2d", 0, 0.5, 0.5], ["S", "4g", 0, 0.3336, 0], ["S", "4h", 0, 0.1667, 0.5]], "relaxed_in": "r²SCAN", "starting_structure": "a calculated one from the Alexandria database"}, "values": {"host_band_gap_eV": 3.54, "stable_charges": [1, 0, -1], "transition_levels": [{"charges": "+1/0", "above_valence_band_eV": 3.43, "below_conduction_band_eV": 0.11}, {"charges": "0/-1", "above_valence_band_eV": 3.43, "below_conduction_band_eV": 0.11}]}, "ground_state": {"method": "r²SCAN", "program": "our DFT code", "energy_above_hull_meV_per_atom": 9, "magnetic_order": "none"}, "notes_on_the_results": {"notes": ["VASP then ran HSE06 on three of the defect's structures and on the perfect cell, with the atoms held. Those are the states that were stable in r²SCAN or might become so, and the hybrid hasn't tested any other charge. The valence-band top is the perfect cell's highest level, moved by r²SCAN's step from its k-point to the true top, and the gap of 3.5 eV is HSE06's by our DFT code.", "As the Fermi level rises through the gap, the defect's charge goes from +1 to 0, then −1. (+1/0) lies 3.43 eV above the valence-band top and 0.11 eV below the conduction-band bottom. (0/−1) lies 3.43 eV above the valence-band top and 0.11 eV below the conduction-band bottom.", "Counting from the valence-band top, the study from r²SCAN's energies, in the same gap, has (+1/0) at 3.49 eV.", "At a charge of +1, it has 3 Mg at 2.16 to 2.19 Å, where Se had 6 Mg at 2.68 Å (of which 3 Mg are now 3.32 Å away), and lies 0.7 Å off the site. At a charge of 0, with one unpaired electron and 66% of the atoms' spin on three Mg, one F and three S, it has 3 Mg at 2.09 Å, where Se had 6 Mg at 2.68 Å (of which 3 Mg are now 3.30 to 3.33 Å away), and lies 0.9 Å off the site. At a charge of −1, it has 3 Mg at 2.05 Å, where Se had 6 Mg at 2.68 Å (of which 3 Mg are now 3.24 to 3.29 Å away), and lies 1.1 Å off the site.", "The charge 0 is stable by only 0.01 eV, which is within this method's error, so it may not be stable at all. The level (0/−1) lies so near the conduction-band bottom that the charge −1 may not be stable. HSE06 often makes so wide a gap too narrow, by a few tenths of an eV or, in the widest, by over 2 eV, so levels may lie further from one edge or both than is given, and one just inside the true gap may be missed."]}, "run_times": {"this_property": ["Our DFT code, r²SCAN single point (12 atoms, 36 k-points): 8 s on 4 vCPUs (AMD EPYC).", "Our DFT code, HSE06 single point with band energies (12 atoms, 3×3×3 k-mesh, bands at 3 k-points): 40 s on 16 vCPUs (AMD EPYC).", "Our DFT code, r²SCAN single point with band energies (12 atoms, 100 k-points, bands at 4 k-points): 9 s on 4 vCPUs (AMD EPYC).", "Our DFT code, r²SCAN DFPT Γ-point phonons, permittivity and Born charges with their ground state (12 atoms, 36 k-points, further k-points of its own for the field's response): 37 s on 16 vCPUs (AMD EPYC).", "pydefect, finite-size charge corrections, 10 runs: 1 to 3 s each on 4 vCPUs, summing to 24 s.", "Its runs, timed or not, include those on the perfect crystal, and the semilocal search for the defect's structures."]}}